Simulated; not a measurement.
{"formula": "Pd3P2S8", "space_group": "P-3m1", "property": "point defect", "of": {"defect": "interstitial Pd"}, "method": {"name": "r²SCAN+rVV10 supercell at one k-point, searched from several starting structures in PBEsol, corrected for its size, and set against HSE06's band edges", "program": "VASP 6.6.1, with our DFT code for the band edges and the permittivity, and pydefect 0.10.1 for the correction", "known_error": "This sort of defect wasn't checked systematically, but donors' levels deeper than 0.1 eV were 0.4 eV from measured ones on average, and anion vacancies' 0.6 eV; formation energies were 0.5 eV off for Schottky and Frenkel pairs, nearly all in halides, and a like calculation of neutral oxygen vacancies was 0.8 eV off."}, "notes": ["Charges from +4 to −2 were calculated, in a supercell of 52 atoms whose images lie 10.0 Å apart. There, at one mean-value k-point, away from Γ, VASP relaxed 16 defect structures with PBEsol, and then, with r²SCAN+rVV10, the best at each charge that the defect held. A relaxation stops, often at its first step in the second functional, once it is predicted to gain under 4 meV more in the first or 8 meV in the second, and that gain is counted. One that runs out of steps may have up to 50 meV left. The size correction (after Kumagai and Oba) uses a static permittivity of 6.9 to 8.1 by axis.", "Each charge's spin was chosen in PBEsol, at a k-point that splits degenerate levels, so a higher one may be the true one. Only its likeliest places were calculated, so a lower one may have been missed. Only the nearest neighbours are listed, so longer bonds may be left out.", "The remaining notes are on the crystal's structure and ground state.", "The gap in r²SCAN+rVV10 is typically 20 to 30% too narrow, by our tests."], "caution": "Some of these results are doubtful; see the notes after them.", "structure": {"cell": {"a": 6.882, "c": 7.242}, "sites": [["Pd", "3e", 0.5, 0, 0], ["P", "2d", "1/3", "2/3", 0.3333], ["S", "2d", "1/3", "2/3", 0.5972], ["S", "6i", 0.1794, 0.8206, 0.1872]], "relaxed_in": "r²SCAN+rVV10", "starting_structure": "a measured one from the Crystallography Open Database"}, "values": {"stable_charges": null, "transition_levels": null, "formation_energy_with_fermi_level_at_valence_band_top_eV": null, "formation_energy_with_fermi_level_in_mid_gap_eV": null}, "ground_state": {"method": "r²SCAN+rVV10", "program": "our DFT code", "energy_above_hull_meV_per_atom": 0, "magnetic_order": "none"}, "notes_on_the_results": {"notes": ["The band edges are HSE06's, by our DFT code, 2.6 eV apart. Aligned by the mean electrostatic potential, HSE06's valence-band top lies 0.57 eV below r²SCAN+rVV10's, and its conduction-band bottom 0.36 eV above r²SCAN+rVV10's, whose gap is 1.67 eV with the supercell's settings. Unless it is said below, a deep level stays put while those edges move, so its depth changes by that edge's shift.", "The defect's levels aren't settled, since at a charge of +4 the whole cell rearranged. Started from the same rearrangement, the perfect supercell gains nothing that matters in PBEsol, so the rearrangement is the defect's own, and reaches too far for this cell.", "The study goes on without counting those runs of the defect, so none of the numbers below is settled. That leaves no calculated state at a charge of +4, though one there may be stable. It may lie far lower, so any formation energy below may be far too high, and any charge beyond those that were calculated is a guess. As the Fermi level rises through the gap, the defect's charge goes from +2 to +1, then 0. (+2/+1) lies 0.31 eV above the valence-band top and 2.28 eV below the conduction-band bottom. (+1/0) lies 0.75 eV above the valence-band top and 1.84 eV below the conduction-band bottom.", "At a charge of +2, it has 4 S at 2.30 to 2.63 Å, and one S atom has moved 1.0 Å towards it. At a charge of +1, with one unpaired electron and 55% of the atoms' spin on one Pd, it has 4 S at 2.32 to 2.76 Å, and one S atom has moved 0.9 Å towards it. At a charge of 0, it has 3 S at 2.30 Å.", "Formation energy, not settled: 1.49 eV with the Fermi level in mid-gap (0.43 eV at the valence-band top and 1.49 eV at the conduction-band bottom), under the conditions of growth that favour the defect most, with a chemical potential, counted from the element at 0 K, of −0.75 eV for Pd, in equilibrium with solid PdPS from the Materials Project and solid PdS from the Materials Project. Under the conditions that favour it least, it costs 0.36 eV more.", "At a charge of +1 the defect can capture an electron from the conduction-band bottom, which frees 1.84 eV. Its luminescence isn't settled, since its levels aren't, so these numbers are only for information. The atoms then move, by 13.1 amu^½ Å in mass-weighted distance, and give 0.54 eV to phonons, so the emission peaks at 1.30 eV. Of that relaxation, 0.02 eV is the correction for the cell's size, mostly for the ions' polarisation beyond it. The motion and its forces are only those within the cell. By the forces that set off that motion, the phonons' mean energy is 14 meV, and so the Huang–Rhys factor is 37. That makes the band 0.21 eV wide at half its height in the cold, and 0.40 eV at 300 K. The two states' parabolas cross 0.79 eV up, which is the classical barrier to capture without light. Any error in HSE06's gap passes into these energies.", "At a charge of +4 and +2 at least one starting structure didn't settle, or rearranged the whole cell, and is left out. Where Pd has a partly filled d or f shell, its levels are less sure, since r²SCAN misplaces such a shell."]}, "run_times": {"this_property": ["Our DFT code, r²SCAN single point, 2 runs (13 atoms): 10 s (48 k-points) and 12 s (144 k-points) on 4 vCPUs (AMD EPYC).", "Our DFT code, r²SCAN single point with band energies, 3 runs (13 atoms): from 9 s (48 k-points, bands at 19 k-points) to 13 s (48 k-points, bands at 40 k-points) on 4 vCPUs (AMD EPYC), summing to 33 s.", "Our DFT code, HSE06 single point (13 atoms, 48 k-points): 34 s on 16 vCPUs (AMD EPYC).", "Our DFT code, r²SCAN DFPT Γ-point phonons, permittivity and Born charges with their ground state (13 atoms, 4×4×4 k-mesh, further k-points of its own for the field's response): 40 s on 16 vCPUs (AMD EPYC).", "pydefect, finite-size charge corrections, 19 runs: 2 to 3 s each on 4 vCPUs (Intel Xeon), summing to 40 s.", "Its runs, timed or not, include those on the perfect crystal, and any on an element, but not those behind its hull of competing phases."]}}